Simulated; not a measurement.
{"material": "amorphous Zn₆₇Sn₃₃ oxide", "nominal_atomic_percent": {"O": 57.08, "Sn": 14.16, "Zn": 28.76}, "how_its_cells_were_made": "The learned potential PET-MAD-S 1.6 cooled 6 melts of about 99 atoms (starting temperature 3200 to 3600 K) at 70 to 240 K/ps, with its pressure corrected to DFT's, to 45% of their starting temperature, and then to 300 K in a few ps. VASP, in r²SCAN+rVV10 without spin, then relaxed each glass's atoms and volume at 0 K. Springs kept the hot anions from pairing. So fast a quench leaves more disorder than a real glass has, and the composition may really crystallise or unmix.", "cells": 6, "density": {"method": "The volume that VASP's r²SCAN+rVV10 gave after the learned potential's quench.", "known_error": "It was 4% from the measured density (root mean square) in 45 oxide glasses and dense films.", "g_per_cm3": 6.11}, "thermal_conductivity": {"method": "Calculated by the harmonic theory of Allen and Feldman, in r²SCAN+rVV10 without spin, by our plane-wave PAW DFT code. That relaxed each cell's atoms again at its volume, to 0.003 eV/Å, and found its force constants by perturbation theory, at 500 eV and Γ. They were interpolated to 4×4×4 wavevectors, with the long-ranged forces of the Born charges. A mode's diffusivity sums its couplings to the others by the heat flux, and we gave that sum's delta function a Gaussian's standard deviation of 0.97 to 1 meV, which is four spacings of the lower half of the modes. The modes have Bose–Einstein statistics, and the structure is frozen at every temperature. Anharmonicity, the long free paths of sound waves, any electrons' heat and a film's interfaces are left out.", "known_error": "It usually reads low, and it failed its check on films. For about 55 bulk oxide glasses at room temperature, it gave a median 0.8 of the measured value, and 0.65 to 1.1 for eight in ten. About a quarter of those were measured as diffusivities, which we multiplied by our own heat capacities. For 19 oxide and nitride films the median was 0.8 too, but that range was 0.5 to 1.6, and it predicted the changes between one laboratory's films no better than assuming none. In–Zn and In–Ga–Zn oxides read 0.45 to 0.75, and no oxide of Hf or Zr could be checked. Other temperatures are nearly unchecked, and the cold values can be much lower still, as Si₃N₄'s was at 100 K.", "numerical_tests": "In tests on three to fourteen oxide cells each, other k-points, a higher cutoff or HSE06 moved the value at 300 K by under 2%. Twice the atoms moved Al₂O₃'s by 2%, and SiO₂'s by −1 ± 8%. VASP's force constants, with our own sum, agreed within 3% in two cells.", "at_300_k_w_per_m_k": 0.815, "its_standard_error_over_the_cells": 0.01, "by_cell_at_300_k_w_per_m_k": {"1": 0.795, "2": 0.861, "3": 0.79, "4": 0.802, "5": 0.812, "6": 0.83}, "thermal_diffusivity_at_300_k_mm2_per_s": 0.304, "by_temperature_w_per_m_k": {"100 K": 0.466, "150 K": 0.609, "200 K": 0.705, "250 K": 0.77, "300 K": 0.815, "400 K": 0.869, "500 K": 0.898, "600 K": 0.916}}, "minimum_thermal_conductivity": {"method": "Cahill and Pohl's formula, for comparison, with the speeds of sound from Voigt's averages of VASP's r²SCAN+rVV10 elastic constants. For those a learned potential proposed how the ions follow a strain.", "known_error": "For about 75 oxides and nitrides, the value at 300 K was a median 1.0 times the measured one, and 0.7 to 1.6 for eight in ten. Such cells' Young's moduli average about a fifth under the measured ones, so the speeds are probably a tenth low.", "longitudinal_and_transverse_speeds_km_per_s": [5.27, 2.67], "at_300_k_w_per_m_k": 0.98, "at_high_temperature_w_per_m_k": 1.1}, "thermodynamics": {"method": "Our harmonic sums over the same r²SCAN+rVV10 modes of our DFT code, at constant volume.", "known_error": "They weren't checked against measurements. They leave out anharmonicity, expansion, the glass transition and the configurational entropy.", "heat_capacity_j_per_g_k": {"100 K": 0.199, "150 K": 0.288, "200 K": 0.355, "250 K": 0.404, "300 K": 0.439, "400 K": 0.482, "500 K": 0.506, "600 K": 0.521}, "vibrational_entropy_at_300_k_j_per_k_and_mole_of_atoms": 22.0, "zero_point_energy_mev_per_atom": 61.8}, "vibrations": {"method": "Our sums over the same harmonic r²SCAN+rVV10 modes and Allen–Feldman diffusivities of our DFT code, with the cells pooled. A participation ratio is 1 where all atoms share a mode's energy equally.", "known_error": "They weren't checked against measurements. In four cells of various glasses, VASP's wavenumbers agreed within about 5 cm⁻¹ (root mean square). So small a cell describes the lowest band poorly, and overstates a localised mode's participation ratio.", "columns": ["per cent of the modes", "their mean diffusivity in mm²/s", "per cent of the conductivity at 300 K", "their mean participation ratio at Γ", "per cent of the infrared intensity at Γ, by the Born charges of every cell"], "by_wavenumber_per_cm": {"0 to 50": [1.7, 0.84, 6.0, 0.13, 0.3], "50 to 100": [9.7, 0.431, 17.3, 0.28, 1.4], "100 to 150": [12.8, 0.397, 20.5, 0.34, 2.2], "150 to 200": [9.9, 0.376, 14.7, 0.37, 3.8], "200 to 250": [8.6, 0.304, 10.0, 0.39, 5.1], "250 to 300": [7.4, 0.209, 5.6, 0.37, 6.6], "300 to 350": [6.0, 0.175, 3.6, 0.28, 12.0], "350 to 400": [6.3, 0.209, 4.2, 0.24, 16.7], "400 to 450": [6.5, 0.224, 4.3, 0.25, 14.2], "450 to 500": [6.4, 0.231, 4.1, 0.25, 11.6], "500 to 550": [6.5, 0.233, 3.8, 0.25, 9.5], "550 to 600": [5.9, 0.203, 2.8, 0.22, 6.0], "600 to 650": [5.3, 0.179, 2.0, 0.17, 5.1], "650 to 700": [3.9, 0.111, 0.8, 0.12, 2.7], "700 to 750": [2.6, 0.065, 0.3, 0.06, 2.4], "750 to 800": [0.4, 0.022, 0.0, 0.03, 0.4], "800 to 850": [0.1, 0.005, 0.0, 0.03, 0.1], "850 to 900": [0.1, 0.004, 0.0, 0.01, 0.2]}}, "dielectric_response": {"method": "Perturbation theory in r²SCAN+rVV10 by our DFT code, on a shifted 2×2×2 mesh, with the ions' part from the harmonic modes at Γ. One soft mode can dominate that part in a cell, so these are medians over every cell.", "known_error": "These weren't themselves checked against measurements. In 356 oxide cells both constants were a median 2% above those of a method in VASP, whose static constant erred by about 25% against measured oxides. That one was 1.6 to 1.8 times too high for five of nine films with much La or Zr, and only 0.4 to 0.6 of the four highest measured constants, those of Nb₂O₅, SrTa₂O₆, LaLuO₃ and a bismuth borate.", "electronic_dielectric_constant": 4.3, "static_dielectric_constant": 14.7, "mean_born_charges_e": {"O": -2.07, "Sn": 3.96, "Zn": 2.16}}, "notes_on_the_results": {"remarks": ["1 of the 6 melts showed Bragg peaks at first, and ended amorphous only when cooled again, faster."]}, "run_times": ["r²SCAN+rVV10 relaxation, perturbation theory with a field and Allen–Feldman sums in our DFT code, 6 runs (98 to 100 atoms): 548 to 961 s each on 16 vCPUs (AMD EPYC)."]}